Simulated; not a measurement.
{"formula": "PtTeSe4", "space_group": "C2/m", "property": "point defect", "of": {"defect": "Te vacancy"}, "method": {"name": "HSE06 supercell at one k-point, with the atoms held where r²SCAN+rVV10 left them after a search in PBEsol, and corrected for its size", "program": "VASP 6.6.1, with our DFT code for the band gap and the permittivities, and pydefect 0.10.1 for the correction"}, "notes": ["The remaining notes are on the crystal's structure and ground state.", "Without spin–orbit coupling, a narrow gap in r²SCAN+rVV10 of a compound of Sb, Te, Hg or Tl can be too wide as well as too narrow."], "caution": "Some of these results are doubtful; see the notes after them.", "values": {"host_band_gap_eV": 0.43, "stable_charges": [0, -1], "further_charges_may_be_stable": true, "transition_levels": [{"charges": "0/-1", "above_valence_band_eV": 0.13, "below_conduction_band_eV": 0.3}]}, "structure": {"cell": {"a": 12.075, "b": 3.797, "c": 6.588, "beta": 101.02}, "sites": [["Pt", "2a", 0, 0, 0], ["Te", "2d", 0, 0.5, 0.5], ["Se", "4i", 0.1329, 0, 0.3474], ["Se", "4i", 0.3791, 0, 0.0923]], "relaxed_in": "r²SCAN+rVV10", "starting_structure": "a calculated one from the Open Quantum Materials Database"}, "ground_state": {"method": "r²SCAN+rVV10", "program": "our DFT code", "energy_above_hull_meV_per_atom": 63, "magnetic_order": "none"}, "notes_on_the_results": {"notes": ["Charges from +2 to −4 were calculated, in a supercell of 48 atoms whose images lie 10.1 Å apart. There, at one mean-value k-point, away from Γ, VASP relaxed 44 defect structures with PBEsol, and then, with r²SCAN+rVV10, the best at each charge that the defect held. A relaxation stops, often at its first step in the second functional, once it is predicted to gain under 4 meV more in the first or 8 meV in the second, and that gain is counted. One that runs out of steps may have up to 50 meV left. The size correction (after Kumagai and Oba) uses a static permittivity of 13 to 63 by axis, from our DFT code's perturbation theory with r²SCAN. That functional gives this crystal a direct gap of only 0.40 eV, so the permittivity is a rough one, from a coarse k-mesh that avoids the points of high symmetry.", "VASP then ran HSE06 on five of the defect's structures and on the perfect cell, with the atoms held. Those are the states that were stable in r²SCAN or might become so, and the hybrid hasn't tested any other charge. The valence-band top is the perfect cell's highest level, moved by r²SCAN's step from its k-point to the true top, and the gap of 0.4 eV is HSE06's by our DFT code. These values leave out spin–orbit coupling, which widens the ground state's gap by 0.02 eV.", "As the Fermi level rises through the gap, the defect's charge goes from 0 to −1. (0/−1) lies 0.13 eV above the valence-band top and 0.30 eV below the conduction-band bottom. No positive state was found to be stable in the gap.", "Counting from the valence-band top, the study from r²SCAN+rVV10's energies, in the same gap, has (0/−1) at 0.05 eV; (−1/−2) at 0.34 eV.", "At a charge of −1, with one unpaired electron and 69% of the atoms' spin on one Pt and one Se, one Se atom nearby moves 2.7 Å, into the empty site, and then has 4 Se at 2.60 to 2.71 Å. At a charge of 0, one Se atom nearby moves 2.6 Å, into the empty site, and then has 4 Se at 2.62 to 2.72 Å.", "At a charge of −2 or above, the vacancy's holes can bond the anions around it in many ways. So further starting structures brought those anions together, or moved one towards the empty site. The most promising new structures, if any, were also relaxed in r²SCAN+rVV10, and count where it finds them clearly lower. A still lower one isn't ruled out. Not every starting structure settled in the search for a distortion that traps a hole at a charge of −2, so a lower state at a charge of −1 may have been missed.", "At a charge of −1 and 0 it has in effect become Se on Te's site beside a vacancy of Se. No barrier to that change was calculated, so a plain vacancy may persist, with other levels. Only the nearest neighbours are listed, so longer bonds may be left out.", "The study in r²SCAN has these doubts, which the hybrid hasn't tested. With the Fermi level at the valence-band top, Pt on Te's site and a distant vacancy of Pt together cost 0.8 eV less, so there this vacancy may turn into such a pair.", "The remaining notes are on the crystal's structure and ground state.", "The crystal's relaxation began in space group P-1 with 6 atoms in the primitive cell, and ended within 0.03 Å of the higher symmetry of space group C2/m."], "on_the_method": {"known_error": "This sort of defect wasn't checked systematically, but donors' levels deeper than 0.1 eV were 0.3 eV from measured ones on average, and anion vacancies' 0.5 eV."}}, "run_times": {"this_property": ["Our DFT code, r²SCAN single point, 2 runs (6 atoms): 6 s (72 k-points) and 15 s (288 k-points) on 4 vCPUs (AMD EPYC).", "Our DFT code, r²SCAN single point with band energies (6 atoms, 160 k-points, bands at 390 k-points): 10 s on 16 vCPUs (AMD EPYC).", "Our DFT code, r²SCAN single point with band energies, 2 runs (6 atoms, 160 k-points): 14 s (bands at 91 k-points) and 14 s (bands at 90 k-points) on 4 vCPUs (AMD EPYC).", "Our DFT code, HSE06 single point with band energies, 3 runs (6 atoms, 112 k-points): from 3.0 min (bands at 9 k-points) to 4.0 min (bands at 14 k-points) on 16 vCPUs (AMD EPYC), summing to 10 min.", "Our DFT code, HSE06 single point (6 atoms, 112 k-points): 87 s on 16 vCPUs (AMD EPYC).", "Our DFT code, r²SCAN single point with band energies (6 atoms, 128 k-points, bands at 4 k-points): 10 s on 4 vCPUs (AMD EPYC).", "Our DFT code, r²SCAN DFPT permittivity and Born charges with their ground state (6 atoms, 72 k-points): 91 s on 16 vCPUs (AMD EPYC).", "Our DFT code, r²SCAN DFPT Γ-point phonons with their ground state (6 atoms, 72 k-points): 4.5 min on 16 vCPUs (AMD EPYC).", "pydefect, finite-size charge corrections, 43 runs: 2 to 3 s each on 4 vCPUs, summing to 1.7 min.", "Its runs, timed or not, include those on the perfect crystal, and the semilocal search for the defect's structures."]}}